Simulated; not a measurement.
{"formula": "Fe5Ir", "space_group": "Cmmm", "property": "magnetic ground state among collinear orders", "method": {"name": "r²SCAN", "program": "dft", "known_error": "On metals of V to Ni other than oxides and halides in our tests, it told rightly whether a magnet has a net moment or is an antiferromagnet in 82 of 96, made strong magnets' net moments 14% too large on average, and gave moments to 13 of 22 that have no magnetic order. Its competing phases and elements may have used any of our builds. Put on one zero, their energies agreed within 0.13 meV per atom in nine of ten, but about one magnetic run in fifty ended in another state."}, "notes": ["The moments are spins alone, and a site's is that within a sphere whose radius is about 0.4 of its atom's shortest bond.", "A label such as Fe2 counts that element's sites, in the structure's order.", "The values with spin–orbit coupling rest on a further run, with no atom moved and the spins started along c. All the others leave it out.", "Moments that are too large can reverse the polarisation's sign, as they do in iron.", "r²SCAN puts the magnetic metals Cr, Fe and Co too low in energy beside many of their compounds, so one that has been made can seem unstable, most of all where that element is among its competing phases.", "In our tests r²SCAN made most magnetic metals' net moments too large, a few by over half. A weak moment can be several times too large, and even a large one may not be real.", "The magnetic orders were compared without spin–orbit coupling, which is strong on Ir, and can change which is lowest."], "caution": "Some of these results are doubtful; see the notes after them.", "structure": {"cell": {"a": 2.899, "b": 12.364, "c": 4.148}, "sites": [["Fe", "2a", 0, 0, 0], ["Fe", "4i", 0, 0.3316, 0], ["Fe", "4j", 0, 0.1701, 0.5], ["Ir", "2c", 0.5, 0, 0.5]], "relaxed_in": "r²SCAN", "starting_structure": "a calculated one from the Alexandria database"}, "values": {"magnetic_order": "ferromagnetic", "kind_of_order_is_decided_in_this_method": true, "net_moment_μB_per_formula_unit": 14.7, "magnetisation_T": 2.3, "site_moments_μB": {"Fe2": 2.89, "Fe1": 3.0, "Fe3": 2.92, "Ir": 0.75}, "spin_polarisation_at_fermi_level_percent": -40, "with_spin_orbit": {"sizes_of_spin_moments_μB": {"Fe": 2.93, "Ir": 0.73}, "net_spin_moment_μB_per_formula_unit": 14.77}, "without_it_on_the_same_k_points": {"sizes_of_spin_moments_μB": {"Fe": {"from": 2.91, "to": 3.02}, "Ir": 0.76}, "net_spin_moment_μB_per_formula_unit": 14.84}, "list_of_orders": [{"order": "parallel spins", "energy_meV_per_magnetic_atom": 0}, {"order": "spins opposed in none of the Fe3–Fe3 pairs at 2.45 Å, none of the Fe2–Fe2 pairs at 2.48 Å, half of the Fe2–Fe3 pairs at 2.53 Å and none of the Fe1–Fe2 pairs at 2.53 Å", "energy_meV_per_magnetic_atom": 172}, {"order": "spins opposed in all of the Fe3–Fe3 pairs at 2.45 Å, all of the Fe2–Fe2 pairs at 2.48 Å, none of the Fe2–Fe3 pairs at 2.53 Å and none of the Fe1–Fe2 pairs at 2.53 Å", "energy_meV_per_magnetic_atom": 178}]}, "ground_state": {"method": "r²SCAN", "program": "dft", "energy_above_hull_meV_per_atom": 7}, "notes_on_the_results": {"notes": ["By their coarse meshes of k-points, the list's energies can be several meV off.", "The polarisation is averaged over about 0.1 eV, and is negative since it favours the minority spin.", "The crystal's relaxation moved far from the starting structure.", "The crystal's relaxation began in space group Amm2 with 6 atoms in the primitive cell, and ended within 0.03 Å of the higher symmetry of space group Cmmm.", "Another structure of this formula, one from Alexandria in space group Cmmm too but with its atoms arranged differently, lies 6 meV per atom below the crystal.", "This is the lowest state found from 33 collinear starts. The list's distances and energies, per Fe, are from rougher runs with fewer k-points, on the structure relaxed from parallel spins. With the two compared states relaxed and with the full k-points, the best other state lies 165 meV per Fe higher. The list leaves out further states, from +189 up."]}}